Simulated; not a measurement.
{"material": "amorphous SiO₂/largely crystalline HfO₂ with an oxide layer of 75% Mg and 25% Y", "family": "dipole layers between amorphous silica and largely crystalline hafnia", "design": {"dopant": "Mg", "codopant": "Y", "share": 25}, "added_cations_1e14_per_cm2": {"Mg": 5.44, "Y": 1.81}, "method": "Learned potentials made this structure. NEP89 quenched the two films, and PET-MAD relaxed them, and then, with every mass set to 25 u, melted the middle of the stack at 5000 K, held it at 3200 K for 4.5 ps, cooled it to 1400 K in 9 ps and then to 100 K, and relaxed it. r²SCAN at 500 eV (PAW, Γ point, dipole correction) then relaxed it for up to 12 steps, towards 0.12 eV/Å. Atoms tagged 0 stayed where the potentials put them, and those tagged 2 moved as one body. The undoped stacks' and crystalline oxides' values were calculated beforehand in the DFT code, with the same PAW files. A threshold shift is the vacuum step of a blank, which is the same stack with a layer of HfO₂, less this stack's.", "check_against_measurements": "This method missed its check: for six elements, differences between mean shifts were 0.32 V off, where 0.25 was allowed and predicting no change gives 0.44. That supports a large change's direction, and not its size. The other quantities are unchecked. Measured with Y alone, in other stacks: −0.14 V for 0.1 nm of its oxide, and −0.22 V for 0.7 nm (Zheng et al., IEEE Transactions on Electron Devices, 2022).", "limits": "There is no silicon channel, gate metal or fixed charge, and the layer was put at the interface by hand. The potentials have no explicit long-range electrostatics. PET-MAD's energies favour large dipoles more than r²SCAN's do, so it probably exaggerates differences between layers. The slab's free faces can set its gap. The melt's height is fixed by an assumed volume for each oxide, which the added thickness mostly repeats.", "note": "This is one small glass. Its step scatters from glass to glass by 0.6 to 1.2 V, depending on the layer, so only the mean of many is a prediction. A state's shares are as the DFT code divides it among the atoms, and another division would give other shares.", "zero_of_the_shifts": "The blank only adds HfO₂ to HfO₂, which should shift nothing, yet its vacuum step lies 0.26 ± 0.05 V from that of the stack with no layer, for an unknown cause. So the zero of these shifts is unsure by about that much, and those from the blank were mostly more negative than the measured ones.", "threshold_shift_of_all_cells_V": {"mean": -0.3, "standard_error": 0.068, "cells": 128, "mean_from_the_stack_with_no_layer": -0.035}, "r2SCAN": {"vacuum_step_hafnia_less_silica_eV": -1.828, "slab_gap_eV": 4.055, "highest_filled_state_shares": {"O": 0.93, "Si": 0.05, "Hf": 0.0, "Mg": 0.01, "Y": 0.0}, "lowest_empty_state_shares": {"O": 0.39, "Si": 0.0, "Hf": 0.6, "Mg": 0.0, "Y": 0.0}, "threshold_shift_V": 0.489, "largest_force_left_eV_per_angstrom": 0.089, "dopants": {"Mg": {"effective_coordination_number": 4.48, "oxygen_bond_angstrom": 2.026, "share_of_its_oxygens_on_Si": 0.42, "share_of_its_oxygens_on_Hf": 0.73}, "Y": {"effective_coordination_number": 5.62, "oxygen_bond_angstrom": 2.285, "share_of_its_oxygens_on_Si": 0.5, "share_of_its_oxygens_on_Hf": 0.6}}, "Si_O_Si_bridges": 40, "oxygens_on_one_Si": 16, "O_O_bonds": 0}, "structure_from_the_learned_potentials": {"cell_angstrom": [10.5, 10.5, 29.0], "elements": "O Si O O O O Si O O O Si O O O Si O O Si O Si O Si O O O Si O Si Si O Si Si O O O O Si O O O O O Si O O O O O Si Si Si Si O O O O O O O O Si O O Si Si Si O O Si O Si O Hf O O O Hf Hf Hf O O O Hf Hf O O O Hf Hf O O Hf O O O O Hf O O Hf Hf Hf O O O O O O Hf O Hf O O O O O Hf O Hf Hf O Hf O Hf O O O O O O Hf O Hf O O O O O Hf Hf O O O O O Mg Mg O O Mg O O O Mg O O O Y Y Mg Mg", "tags": "10101111011001011011101010001011110111000010000100101010010000010110110022222221112212211212111112211222112221112121212121212121221122121211121111111111111111111", "positions_angstrom": [[10.494, 2.787, 13.716], [9.276, 6.598, 9.11], [2.812, 0.088, 11.806], [2.996, 5.014, 5.393], [6.717, 2.912, 10.902], [7.055, 9.253, 13.548], [8.628, 5.363, 11.864], [0.908, 0.2, 13.784], [1.563, 6.036, 7.124], [8.675, 6.274, 10.548], [2.316, 9.87, 13.186], [9.256, 2.443, 7.678], [2.486, 1.594, 9.117], [8.881, 1.028, 14.804], [8.118, 1.306, 7.567], [9.659, 1.276, 12.086], [4.756, 3.791, 12.482], [5.619, 5.34, 8.664], [5.043, 9.358, 11.609], [4.047, 10.312, 10.714], [3.166, 9.987, 14.575], [3.418, 9.474, 7.647], [3.079, 2.467, 14.715], [8.483, 7.932, 8.592], [2.064, 4.618, 17.628], [4.455, 5.193, 6.096], [5.246, 6.572, 5.734], [1.819, 4.564, 6.46], [6.274, 10.074, 12.462], [4.248, 5.209, 7.754], [6.685, 7.862, 16.549], [1.897, 3.005, 9.823], [3.02, 7.124, 15.142], [9.368, 6.123, 13.04], [0.328, 7.123, 9.056], [6.158, 6.273, 16.564], [10.01, 1.089, 13.681], [2.974, 4.106, 10.139], [0.644, 3.569, 8.965], [4.739, 2.2, 7.81], [10.146, 8.079, 6.682], [4.772, 8.794, 7.071], [6.636, 4.794, 15.966], [6.522, 4.073, 8.145], [7.016, 1.912, 6.533], [3.622, 9.763, 9.25], [6.17, 6.789, 8.192], [7.202, 0.277, 11.318], [5.922, 2.996, 7.054], [5.887, 7.631, 6.818], [6.543, 1.399, 10.369], [8.675, 8.676, 7.166], [4.93, 1.144, 10.4], [8.685, 10.321, 7.215], [1.283, 2.747, 11.37], [0.257, 4.085, 6.357], [2.465, 3.141, 6.982], [8.052, 7.904, 15.734], [2.119, 8.528, 7.5], [7.323, 1.287, 8.981], [10.026, 3.853, 7.811], [3.101, 0.407, 6.914], [5.366, 3.873, 5.794], [5.959, 4.213, 11.462], [0.922, 7.451, 7.563], [10.316, 2.782, 12.038], [9.418, 3.973, 11.508], [9.201, 5.213, 8.211], [1.915, 7.093, 13.917], [5.48, 5.221, 10.266], [3.167, 1.871, 7.662], [7.318, 8.254, 6.328], [9.775, 2.4, 22.077], [8.42, 9.404, 23.538], [3.17, 5.9, 23.548], [8.42, 5.9, 23.539], [9.788, 5.899, 22.071], [7.119, 4.148, 23.177], [9.788, 9.401, 22.069], [9.697, 7.544, 17.951], [9.72, 4.072, 18.004], [4.171, 0.632, 17.863], [1.873, 7.65, 23.178], [7.125, 7.651, 23.169], [1.949, 2.355, 19.249], [8.362, 0.664, 21.587], [5.97, 2.402, 23.606], [8.265, 4.118, 19.438], [8.33, 7.444, 19.47], [3.112, 4.143, 21.597], [9.613, 5.864, 19.907], [1.866, 0.652, 23.185], [6.823, 0.39, 18.316], [4.288, 9.41, 19.996], [4.209, 7.826, 17.93], [2.044, 5.547, 13.394], [3.245, 8.662, 16.311], [0.718, 2.4, 23.607], [5.641, 4.148, 21.793], [4.967, 2.49, 14.279], [3.109, 4.12, 19.373], [4.536, 5.901, 22.075], [0.392, 4.148, 21.794], [5.98, 5.906, 23.597], [1.749, 5.907, 19.714], [8.011, 4.998, 15.132], [3.124, 7.652, 21.593], [5.64, 0.654, 21.793], [4.524, 2.402, 22.084], [9.841, 0.618, 18.015], [0.34, 9.306, 18.103], [4.234, 5.964, 19.945], [5.981, 9.399, 23.599], [1.693, 9.517, 19.537], [5.651, 7.652, 21.781], [6.921, 8.142, 18.162], [7.119, 0.653, 23.176], [9.582, 2.412, 19.974], [4.535, 9.402, 22.077], [9.372, 6.637, 14.908], [3.162, 2.403, 23.566], [2.919, 7.628, 19.498], [8.363, 4.141, 21.589], [5.662, 2.184, 17.959], [0.729, 5.904, 23.602], [9.258, 9.357, 19.858], [3.169, 9.403, 23.549], [4.368, 2.312, 19.946], [0.392, 0.655, 21.794], [3.111, 0.664, 21.598], [3.061, 0.697, 19.523], [2.181, 8.285, 12.819], [1.867, 4.148, 23.184], [8.412, 2.402, 23.557], [1.699, 7.607, 17.707], [0.403, 7.651, 21.784], [4.654, 4.03, 18.059], [8.375, 7.653, 21.584], [8.389, 0.782, 19.452], [0.48, 5.828, 18.153], [7.124, 5.782, 19.335], [0.728, 9.398, 23.6], [0.791, 2.483, 16.278], [7.156, 3.753, 17.143], [7.083, 2.531, 19.447], [2.95, 4.471, 11.99], [0.331, 2.378, 18.277], [5.585, 8.998, 16.128], [1.7, 9.982, 16.755], [6.796, 0.026, 15.039], [5.672, 0.871, 13.347], [5.889, 1.682, 15.916], [0.051, 5.298, 15.911], [5.401, 5.94, 18.406], [0.548, 7.618, 14.617], [7.105, 5.026, 12.28], [5.408, 4.271, 15.107], [2.008, 4.234, 15.519], [9.276, 3.244, 15.869], [1.958, 1.004, 15.524], [5.429, 9.523, 18.337]]}, "structure_after_r2SCAN": {"cell_angstrom": [10.5, 10.5, 29.0], "elements": "O Si O O O O Si O O O Si O O O Si O O Si O Si O Si O O O Si O Si Si O Si Si O O O O Si O O O O O Si O O O O O Si Si Si Si O O O O O O O O Si O O Si Si Si O O Si O Si O Hf O O O Hf Hf Hf O O O Hf Hf O O O Hf Hf O O Hf O O O O Hf O O Hf Hf Hf O O O O O O Hf O Hf O O O O O Hf O Hf Hf O Hf O Hf O O O O O O Hf O Hf O O O O O Hf Hf O O O O O Mg Mg O O Mg O O O Mg O O O Y Y Mg Mg", "tags": "10101111011001011011101010001011110111000010000100101010010000010110110022222221112212211212111112211222112221112121212121212121221122121211121111111111111111111", "positions_angstrom": [[10.708, 2.658, 13.719], [9.276, 6.598, 9.11], [2.948, -0.015, 11.807], [2.996, 5.014, 5.393], [6.848, 2.857, 10.958], [7.21, 9.074, 13.435], [8.738, 5.351, 11.888], [1.093, 0.033, 13.754], [1.563, 6.036, 7.124], [8.72, 6.238, 10.555], [2.492, 9.71, 13.159], [9.256, 2.443, 7.678], [2.486, 1.594, 9.117], [9.095, 0.866, 14.76], [8.118, 1.306, 7.567], [9.825, 1.208, 12.066], [4.872, 3.716, 12.461], [5.619, 5.34, 8.664], [5.178, 9.246, 11.506], [4.154, 10.242, 10.696], [3.374, 9.794, 14.529], [3.418, 9.474, 7.647], [3.35, 2.238, 14.696], [8.483, 7.932, 8.592], [2.445, 4.334, 17.522], [4.455, 5.193, 6.096], [5.246, 6.572, 5.734], [1.819, 4.564, 6.46], [6.427, 9.915, 12.368], [4.248, 5.209, 7.754], [7.005, 7.62, 16.494], [1.925, 3.019, 9.79], [3.366, 6.984, 15.044], [9.54, 6.149, 13.005], [0.328, 7.123, 9.056], [6.518, 6.023, 16.499], [10.226, 0.953, 13.637], [3.012, 4.124, 10.047], [0.644, 3.569, 8.965], [4.739, 2.2, 7.81], [10.146, 8.079, 6.682], [4.772, 8.794, 7.071], [6.982, 4.556, 15.867], [6.522, 4.073, 8.145], [7.016, 1.912, 6.533], [3.622, 9.763, 9.25], [6.17, 6.789, 8.192], [7.332, 0.187, 11.252], [5.922, 2.996, 7.054], [5.887, 7.631, 6.818], [6.624, 1.356, 10.4], [8.675, 8.676, 7.166], [5.012, 1.102, 10.434], [8.685, 10.321, 7.215], [1.382, 2.744, 11.348], [0.257, 4.085, 6.357], [2.465, 3.141, 6.982], [8.352, 7.74, 15.656], [2.119, 8.528, 7.5], [7.323, 1.287, 8.981], [10.026, 3.853, 7.811], [3.101, 0.407, 6.914], [5.366, 3.873, 5.794], [6.083, 4.18, 11.472], [0.922, 7.451, 7.563], [10.442, 2.734, 12.055], [9.515, 3.935, 11.603], [9.201, 5.213, 8.211], [2.18, 6.953, 13.905], [5.549, 5.177, 10.28], [3.167, 1.871, 7.662], [7.318, 8.254, 6.328], [10.179, 2.082, 22.002], [8.824, 9.086, 23.463], [3.574, 5.582, 23.472], [8.824, 5.581, 23.464], [10.192, 5.58, 21.995], [7.523, 3.829, 23.101], [10.192, 9.083, 21.994], [10.041, 7.235, 17.846], [10.097, 3.777, 17.959], [4.549, 0.304, 17.793], [2.277, 7.331, 23.102], [7.529, 7.332, 23.094], [2.337, 2.056, 19.165], [8.766, 0.346, 21.512], [6.374, 2.084, 23.53], [8.663, 3.821, 19.391], [8.71, 7.139, 19.387], [3.516, 3.824, 21.521], [10.01, 5.58, 19.837], [2.27, 0.334, 23.109], [7.211, 0.102, 18.213], [4.686, 9.105, 19.929], [4.572, 7.527, 17.862], [2.238, 5.41, 13.375], [3.616, 8.466, 16.269], [1.122, 2.082, 23.532], [6.045, 3.829, 21.717], [5.208, 2.31, 14.212], [3.479, 3.825, 19.28], [4.94, 5.582, 22.0], [0.796, 3.829, 21.719], [6.384, 5.587, 23.522], [2.142, 5.584, 19.633], [8.362, 4.778, 15.047], [3.528, 7.334, 21.518], [6.044, 0.336, 21.718], [4.928, 2.083, 22.009], [10.216, 0.315, 17.952], [0.712, 9.004, 18.076], [4.63, 5.659, 19.878], [6.385, 9.08, 23.524], [2.071, 9.202, 19.514], [6.055, 7.333, 21.706], [7.275, 7.861, 18.108], [7.523, 0.335, 23.101], [9.973, 2.099, 19.908], [4.939, 9.084, 22.002], [9.68, 6.453, 14.908], [3.566, 2.085, 23.49], [3.302, 7.32, 19.43], [8.767, 3.823, 21.513], [6.023, 1.891, 17.883], [1.133, 5.585, 23.526], [9.656, 9.041, 19.78], [3.573, 9.085, 23.474], [4.77, 1.978, 19.861], [0.796, 0.336, 21.718], [3.515, 0.346, 21.523], [3.436, 0.383, 19.448], [2.353, 8.13, 12.774], [2.271, 3.829, 23.108], [8.816, 2.084, 23.481], [2.055, 7.336, 17.66], [0.807, 7.332, 21.709], [5.04, 3.742, 18.007], [8.779, 7.334, 21.508], [8.772, 0.481, 19.369], [0.856, 5.541, 18.068], [7.52, 5.478, 19.252], [1.132, 9.079, 23.525], [1.077, 2.226, 16.217], [7.501, 3.492, 17.02], [7.49, 2.24, 19.329], [3.128, 4.462, 11.891], [0.704, 2.076, 18.203], [5.896, 8.753, 16.083], [2.089, 9.774, 16.797], [7.046, -0.178, 14.95], [5.842, 0.702, 13.264], [6.136, 1.46, 15.832], [0.362, 5.079, 15.889], [5.786, 5.649, 18.344], [0.855, 7.458, 14.696], [7.211, 5.012, 12.297], [5.744, 4.068, 15.009], [2.258, 3.994, 15.409], [9.568, 3.01, 15.849], [2.236, 0.772, 15.51], [5.804, 9.244, 18.286]]}, "run_times": ["melt and quench of 2 cells with the learned potential PET-MAD, 64 runs (161 atoms): 2,203 to 5,291 s each on 4 vCPUs (AMD EPYC, Intel Xeon).", "r²SCAN relaxation, 128 runs (161 atoms): 107 to 1,640 s each on 16 vCPUs (AMD EPYC, Intel Xeon).", "HSE06 single point, 4 runs (161 atoms): 355 to 599 s each on 16 vCPUs (AMD EPYC)."]}